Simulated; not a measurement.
{"formula": "HgGa2S4", "space_group": "I-4", "property": "orbital make-up of the electronic states", "method": {"name": "r²SCAN, with Löwdin's projections of the states", "program": "our DFT code", "known_error": "In our tests on 61 crystals, our DFT code and VASP agreed within 0.05 eV on a centre and 1 point on a share nine times in ten, but another choice of orbitals often changes a share by 10 to 60% of itself, and typically moves a centre by 0.1 eV, or by 0.3 for an early metal's d and 0.7 for a metal's p."}, "notes": ["Our DFT code projects the states on free atoms' orbitals, made orthogonal by Löwdin's method, and our own script averages over energy, so counts and shares are approximate.", "A shell's centre is the mean energy of the middle 80% of its filled states, over all its element's atoms, and its marks are the means around their 10% and 90% points. Its count includes its share of the bonds, so a formally empty shell has one too.", "Energies are from the valence-band top, and states are counted down to −17 eV. A shell may have gaps between its marks, so its centre is a mean and needn't be a level. Weight in a distant band can pull a mark far out, and the centre too.", "The shares of the highest filled and the lowest empty state are means over any states that are degenerate with them. Those within 0.3 eV can differ, since a flatter band nearby can outweigh that state.", "These states are calculated without spin–orbit coupling, which would split Hg 5d.", "The remaining notes are on the crystal's structure and ground state.", "The gap in r²SCAN is typically 20 to 30% too narrow, by our tests."], "caution": "Some of these results are doubtful; see the notes after them.", "values": {"filled_shells": {"Hg 5d": {"electrons_per_atom": 9.9, "centre_eV": -5.94, "lower_mark_eV": -6.5, "upper_mark_eV": -4.2}, "Ga 4s": {"electrons_per_atom": 1.0, "centre_eV": -7.36, "lower_mark_eV": -13.1, "upper_mark_eV": -3.9}, "Ga 4p": {"electrons_per_atom": 1.7, "centre_eV": null, "lower_mark_eV": null, "upper_mark_eV": -1.5}, "S 3p": {"electrons_per_atom": 4.7, "centre_eV": -2.13, "lower_mark_eV": -5.6, "upper_mark_eV": -0.4}}, "shares_within_0.3_eV_of_the_valence_band_top_percent": {"S 3p": 91, "Hg 5d": 4, "Ga 4p": 1, "the rest": 3}, "shares_within_0.3_eV_of_the_conduction_band_bottom_percent": {"S 3p": 26, "Ga 4s": 16, "Ga 4p": 1, "the rest": 56}, "shares_of_the_highest_filled_state_percent": {"S 3p": 92, "Hg 5d": 4, "the rest": 3}, "shares_of_the_lowest_empty_state_percent": {"S 3p": 23, "Ga 4s": 18, "the rest": 59}}, "structure": {"cell": {"a": 5.588, "c": 10.26}, "sites": [["Hg", "2a", 0, 0, 0], ["Ga", "2b", 0, 0, 0.5], ["Ga", "2c", 0, 0.5, 0.25], ["S", "8g", 0.2306, 0.2269, 0.6365]], "relaxed_in": "r²SCAN", "starting_structure": "a measured one from the Crystallography Open Database"}, "ground_state": {"method": "r²SCAN", "program": "our DFT code", "energy_above_hull_meV_per_atom": 0, "magnetic_order": "none"}, "notes_on_the_results": {"notes": ["Part of Ga 4p lies far down, among the s bands, which pull its lower mark down to −12.5 eV, and can pull its centre too, which comes out at −5.84 eV, so neither is given as a value.", "The rest of the states lies in shells that aren't named, such as most elements' outer s, or in no orbital, as between the atoms. At the conduction-band bottom it is so large that the named shells are a poor description. Most metals' empty p shells aren't projected on, so their neighbours' counts and shares take in part of that weight.", "The remaining notes are on the crystal's structure and ground state.", "Learned potentials relaxed some other structures of this formula and put them higher, and DFT didn't calculate them, so one may still be lower."]}, "run_times": {"this_property": ["Our DFT code, r²SCAN single point with density of states (7 atoms, 5×5×5 k-mesh, 12×12×12 k-mesh for the density of states): 15 s on 16 vCPUs (AMD EPYC)."]}}